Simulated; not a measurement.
{"step": "SiCl2N(C(CH3)(NCH(CH3)2))(CH(CH3)2)* → SiClN(C(CH3)(NCH(CH3)2))(CH(CH3)2)* + Cl*", "face": "CoSi₂(111)", "about": "Part of a network of reactions for the thermal atomic layer deposition of CoSi2 on itself. The slab was cut from the crystal at rev-vdW-DF2's lattice (a = 5.349 Å), and is 10.7 Å thick, with its lowest 50% of atoms held and Si outermost. In rev-vdW-DF2 it had the lowest surface energy of 18 endings of 9 low-index faces that aren't polar, each in its smallest cell, at chemical potentials midway between those of the film's equilibria with its two neighbouring solids. In rev-vdW-DF2's tests of this slab with Cl, CO and an adatom, a finer k-mesh than the energies' moved an energy of adsorption by up to 0.02 eV (1.6%), a wider cell (where the site was the same) by 0.01 eV (1.2%), and more held layers by 0.09 eV (7.5%), where the percentages are of those energies' mean size.", "method": "Plane-wave PAW DFT in our DFT code. rev-vdW-DF2 made the structures and vibrations, from starts that learned potentials proposed, and r²SCAN+rVV10, optB88-vdW and RPBE are single points on those structures. optB88-vdW is close kin to rev-vdW-DF2, so their agreement shows little, and RPBE has no dispersion, so it binds large fragments too weakly. A star marks what is adsorbed. Each fragment is alone in its cell on a clean face, where a film that grows is crowded and rough. Energies are electronic, with no zero-point energy unless they say so. The slab is Co48Si96, with its lowest 72 atoms held, in a cell of 1.49 nm² by 30 Å, with a dipole correction. Its k-mesh is 2×2 shifted for structures and 3×3 shifted for energies, which are extrapolated from a Gaussian smearing of 0.2 eV. Each energy had a search for lower electronic states. rev-vdW-DF2's also tested for a magnet, and the other methods have spin only where it found one. Wavenumbers are with the slab held still, so by the reduced mass the stretch of a bond to one of its atoms is too low, by up to about half where that atom is much the lighter. Reactants and products are each at their lowest found, and apart, from runs that aren't among those timed here. Atoms count as bonded within 1.22 times the sum of their covalent radii plus 0.1 Å, and hollows of different stacking aren't told apart.", "search": "The learned potential PET-MAD began 18 scans and 40 guesses with the bonds half made, and refined the lowest, which it also tried at 24 other places. Another learned potential climbed from 32 copies of the lowest tops. DFT tried 3 of the lowest paths, and a lower one may exist. Moves between sites and conformers are taken to be faster than the step. One calculator jumped between all these structures, which is the likely cause of any warning on its trajectory's energy.", "known_errors": ["Against 15 barriers of small molecules on Ru, Rh, Ir and NiAl, derived from measurements (three are those of functionals that match molecular beams, one of them RPBE), the mean absolute error was 0.41 eV (46% of the mean size) in rev-vdW-DF2, 0.50 (55%) in r²SCAN+rVV10, 0.35 (39%) in optB88-vdW and 0.16 (18%) in RPBE. On average rev-vdW-DF2 put the 7 from the gas 0.56 eV (77%) too low, the 5 splittings on the surface 0.29 eV (31%) too low and the 3 recombinations 0.28 eV (22%) too high. In rev-vdW-DF2, 29 differences between them of over 0.2 eV (0.87 on average) were 58% off, and 86% had the right sign. So rev-vdW-DF2 missed our pass mark (0.2 eV and 25%, with differences under 50% off and 85% right in sign). RPBE met it. Trends between faces are barely tested. No measured case had a halogen, a precursor or a large ligand, or was on Mo or a silicide.", "A random 162 steps were searched again on PET-MAD alone, about three times as hard and from another seed. In rev-vdW-DF2 its top was over 0.1 eV lower (about 14% of a typical barrier) in 24, and that much higher in 11. Only 10 of the lower ones were converged saddles that lead to the products, and those were at most 0.5 eV lower.", "As a test of the program alone, VASP made r²SCAN+rVV10 single points on the same structures for 1099 steps of smaller fragments without spin. Its barriers differed from our DFT code's by a mean 0.004 eV (0.6% of their mean size), and by at most 0.03."], "outcome": "The top is a saddle that was converged on DFT's forces, with a negative curvature along its mode. DFT relaxations from its two sides gave the structures before and after it. Those could stop at 0.05 eV/Å, so either may be a shelf and no true minimum.", "top_above_the_reactants_eV": {"rev-vdW-DF2": 0.5, "r²SCAN+rVV10": 0.52, "optB88-vdW": 0.53, "RPBE": 0.44, "range": "0.09 eV, 18% of their mean size (0.03 eV without RPBE)"}, "reaction_energy_eV": {"rev-vdW-DF2": 0.03, "r²SCAN+rVV10": -0.11, "optB88-vdW": 0.09, "RPBE": -0.1, "range": "0.20 eV, of values near zero (0.20 eV without RPBE)", "signs": "differ"}, "rates": {"about": "By transition-state theory, at kT/h over the highest in free energy of the top and the two sides, with no tunnelling, diffusion or count of equivalent paths. Where two fragments meet, a constant is per site, and is to be multiplied by both coverages. The adsorbate's atoms vibrate harmonically on a rigid slab, with imaginary modes and those under 50 cm⁻¹ raised to that, which understates the entropy of what is loosely bound.", "°C": [200, 300, 400], "forward": {"rev-vdW-DF2_zero_point_change_to_the_top_eV": -0.04, "rev-vdW-DF2_prefactor_over_the_top_at_300_°C_per_s": "1.3e+13", "log10_rate_constant_per_s": {"rev-vdW-DF2": [8.1, 9.0, 9.7], "r²SCAN+rVV10": [7.9, 8.9, 9.6], "optB88-vdW": [7.8, 8.8, 9.5], "RPBE": [8.7, 9.5, 10.1], "range": [0.9, 0.7, 0.6], "range_without_RPBE": [0.3, 0.2, 0.2]}}, "backward": {"rev-vdW-DF2_zero_point_change_to_the_top_eV": -0.01, "rev-vdW-DF2_prefactor_over_the_top_at_300_°C_per_s": "2.7e+12", "log10_rate_constant_per_s": {"rev-vdW-DF2": [7.4, 8.3, 8.9], "r²SCAN+rVV10": [5.8, 7.0, 7.8], "optB88-vdW": [7.8, 8.6, 9.2], "RPBE": [6.7, 7.7, 8.4], "range": [2.0, 1.6, 1.4], "range_without_RPBE": [2.0, 1.6, 1.4]}}}, "in_rev-vdW-DF2": {"apart": {"SiCl2N(C(CH3)(NCH(CH3)2))(CH(CH3)2)*": "N to 1 Si; Si to 1 Co and 2 Si", "SiClN(C(CH3)(NCH(CH3)2))(CH(CH3)2)*": "N to 1 Si; Si to 1 Co and 2 Si", "Cl*": "Cl to 1 Co and 1 Si"}, "along_the_path": {"before": {"eV_against_the_top_on_the_structures_mesh": -0.5, "parting_Si28–Cl30_Å": 2.13, "bonded": "N to 1 Si; Si to 1 Co and 2 Si"}, "top": {"eV_against_the_top_on_the_structures_mesh": 0.0, "parting_Si28–Cl30_Å": 2.68, "bonded": "N to 1 Si; Si to 1 Co and 2 Si; Cl to 1 Si"}, "after": {"eV_against_the_top_on_the_structures_mesh": -0.41, "parting_Si28–Cl30_Å": 3.79, "bonded": "N to 1 Si; Si to 1 Co and 2 Si; Cl to 1 Co and 1 Si"}}, "at_the_top": {"bonds_to_the_slab_Å": {"N6–Si(s)": [1.94], "Si28–Co(s)": [2.18], "Si28–Si(s)": [2.44, 2.86], "Cl30–Si(s)": [2.32]}, "own_bonds_Å": {"C1–C5": 1.5, "C5–N6": 1.33, "N6–C7": 1.5, "C7–C9": 1.53, "C7–C13": 1.53, "C5–N17": 1.35, "N17–C18": 1.51, "C18–C20": 1.54, "C18–C24": 1.53, "N17–Si28": 1.8, "Si28–Cl29": 2.12, "Si28–Cl30": 2.68}, "bader_charge_e": -0.6, "bader_charges_e": {"C1": 0.02, "C5": 1.03, "N6": -1.33, "C7": 0.29, "C9": 0.02, "C13": 0.01, "N17": -1.41, "C18": 0.3, "C20": 0.02, "C24": 0.02, "Si28": 1.62, "Cl29": -0.73, "Cl30": -0.67}, "work_function_eV": {"clean": 5.15, "with_it": 3.98}, "d_band_centre_of_the_bonded_atoms_when_clean_eV": -1.25, "largest_move_of_a_slab_atom_Å": 0.29, "wavenumbers_cm-1": "109i 39 49 57 68 80 100 114 126 137 145 153 168 179 186 194 199 207 220 226 238 256 272 308 329 390 402 422 430 461 494 513 572 581 717 773 837 880 906 912 916 933 936 993 1013 1025 1097 1105 1118 1127 1150 1159 1285 1302 1314 1343 1350 1352 1361 1371 1372 1411 1424 1424 1428 1432 1438 1444 1448 1452 1464 1467 1499 2828 2937 2939 2942 2944 2953 2985 2996 3003 3004 3011 3016 3020 3029 3047 3062 3130", "structure_Å": "C1 0.00 0.00 4.44; H2 -0.61 0.80 4.88; H3 0.02 -0.84 5.14; H4 1.02 0.39 4.32; C5 -0.56 -0.40 3.10; N6 -0.90 0.52 2.20; C7 -1.12 1.94 2.61; H8 -1.35 2.41 1.64; C9 -2.39 2.12 3.44; H10 -3.25 1.68 2.92; H11 -2.58 3.20 3.56; H12 -2.34 1.67 4.44; C13 0.10 2.70 3.16; H14 1.03 2.33 2.70; H15 0.00 3.76 2.87; H16 0.19 2.66 4.25; N17 -0.72 -1.72 2.83; C18 0.04 -2.81 3.55; H19 -0.13 -3.68 2.90; C20 -0.49 -3.18 4.94; H21 -0.31 -4.25 5.11; H22 -1.57 -3.01 5.02; H23 0.02 -2.64 5.75; C24 1.55 -2.58 3.53; H25 1.88 -1.79 4.22; H26 1.91 -2.34 2.52; H27 2.05 -3.52 3.84; Si28 -1.92 -2.29 1.62; Cl29 -2.84 -3.86 2.70; Cl30 -4.14 -0.98 2.33; Si(s) -0.92 0.24 0.28; Co(s) -2.01 -1.68 -0.47; Si(s) -4.25 -1.62 0.10; Si(s) -0.81 -3.69 -0.04"}}, "notes": ["Whatever has over nine atoms other than H is in a wider cell than the rest. Each energy is taken against its own cell's clean slab."], "run_times": ["a search for a fragment's poses with the learned potential PET-MAD (174 atoms): 3,232 s on 16 vCPUs (Intel Xeon).", "a search for a step's saddles with the learned potential PET-MAD (174 atoms): 2,501 s on 16 vCPUs (AMD EPYC).", "rev-vdW-DF2 search for a saddle and its ends in our DFT code, with the learned potential PET-MAD choosing the steps (174 atoms): 2,383 s on 16 vCPUs (AMD EPYC).", "rev-vdW-DF2 relaxation of a slab in our DFT code (144 atoms): 66 s on 16 vCPUs (AMD EPYC).", "rev-vdW-DF2 single point on a slab in our DFT code, with a search for lower electronic states, 3 runs (144 to 174 atoms): 41 to 897 s each on 16 vCPUs (AMD EPYC, Intel Xeon).", "r²SCAN+rVV10 single point on a slab in our DFT code, with a search for lower electronic states, 2 runs (144 to 174 atoms): 256 to 371 s each on 16 vCPUs (AMD EPYC).", "optB88-vdW single point on a slab in our DFT code, with a search for lower electronic states, 2 runs (144 to 174 atoms): 76 to 331 s each on 16 vCPUs (AMD EPYC, Intel Xeon).", "RPBE single point on a slab in our DFT code, with a search for lower electronic states, 2 runs (144 to 174 atoms): 65 to 90 s each on 16 vCPUs (AMD EPYC).", "searches for saddles and their ends with a learned potential, and not DFT (174 atoms): 22 s on one shared H100.", "rev-vdW-DF2 force constants of an adsorbate by finite differences in our DFT code, 5 runs (174 atoms): 981 to 4,842 s each on 16 vCPUs (AMD EPYC, Intel Xeon)."]}